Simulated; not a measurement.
{"formula": "Mg2Ga2Se2S3", "space_group": "P-3m1", "property": "refractive index and optical absorption", "method": {"name": "r²SCAN+rVV10 by independent particles, moved to HSE06's gap, without excitons, local fields, phonons or spin–orbit coupling", "program": "dft", "known_error": "In our tests on 54 crystals with direct gaps over 1.2 eV, it missed the refractive index measured below the gap by 3% on average, while Abbe numbers were about a quarter too high, and absorption near the edge was often only half the measured."}, "notes": ["Local fields would lower the index and the absorption most for light polarised perpendicular to its layers. In our tests on four layered semiconductors, that index less the one within the layers was 0.2 to 0.6 too high, so a large birefringence may be half the real one, and a small one many times too small or of the wrong sign.", "The onsets share the error of HSE06's gap. In our tests on 150 semiconductors to which it gave 1 to 4 eV, HSE06 missed the measured gap by 0.3 eV on average, and was up to about 1 eV too narrow in ionic ones.", "The remaining notes are on the crystal's structure and ground state.", "The gap in r²SCAN+rVV10 is typically 20 to 30% too narrow, by our tests."], "structure": {"cell": {"a": 3.777, "c": 15.534}, "sites": [["Mg", "2d", "1/3", "2/3", 0.0964], ["Ga", "2d", "1/3", "2/3", 0.6789], ["Se", "2d", "1/3", "2/3", 0.3934], ["S", "1a", 0, 0, 0], ["S", "2d", "1/3", "2/3", 0.8193]], "relaxed_in": "r²SCAN+rVV10", "starting_structure": "a calculated one, made by putting other elements into a structure from the Materials Project or the Crystallography Open Database and relaxing it with the learned potential PET-OMat"}, "values": {"refractive_index_at_long_wavelengths": 2.39, "electronic_permittivity": 5.69, "refractive_index_at_589_nm": 2.51, "refractive_index_at_589_nm_by_polarisation": {"across c": 2.5, "along c": 2.54}, "birefringence_at_long_wavelengths": 0.042, "birefringence_at_589_nm": 0.044, "abbe_number": null, "onset_of_direct_absorption_at_1_per_μm_eV": 2.95, "onset_above_band_gap_eV": 0.43, "onset_of_direct_absorption_at_10_per_μm_eV": 3.7, "direct_absorption_at_589_nm_per_μm": 0, "efficiency_of_an_ideal_solar_cell_0.5_μm_thick_by_direct_absorption_percent": 7.0}, "ground_state": {"method": "r²SCAN+rVV10", "program": "dft", "energy_above_hull_meV_per_atom": 2, "magnetic_order": "none"}, "notes_on_the_results": {"notes": ["Every transition is moved up by 0.53 eV, which makes the least direct gap 2.52 eV, as in HSE06. That is also its band gap.", "The transition across r²SCAN+rVV10's least direct gap, at Γ, is allowed: its Kane energy 2|p|²/m is 1.57 eV, as a mean over polarisations (2.4 across c and 0.00 along c). That is summed over the 2 transitions within about 0.03 eV of the lowest.", "Direct absorption that is under 1 per μm, but can still matter in a thick piece, begins at the least direct gap of 2.52 eV.", "Some polarisation reaches 1 per μm at 2.89 eV, and at 2.99 eV all of them do, a spread of 0.10 eV. By axis, it is first reached at 2.89 eV across c and 2.99 eV along c.", "Up to 10 eV, the mean ε₂, smoothed, has peaks of 11 at 5.7 eV and 10 at 7.3 eV.", "The mean index rises by 0.1229 from 656 to 486 nm, for an Abbe number of 12.3, which doesn't count, since the crystal absorbs at or near those wavelengths.", "Sunlight (AM1.5G) offers 5.9 mA/cm² above the band gap of 2.52 eV, of which a film 500 nm thick on a mirror, with no reflection at its front, absorbs 3.5. With only the radiative loss of a perfect absorber with that gap, a film's efficiency would be 7.0%."]}, "run_times": {"this_property": ["HSE06 single point (9 atoms, 72 k-points): 11 s on 16 vCPUs (AMD EPYC).", "r²SCAN+rVV10 single point with independent-particle optics, 2 runs (9 atoms, 144 k-points): 16 s (1 k-point for the optics, 16 empty bands) and 2.4 min (37 empty bands) on 4 vCPUs (AMD EPYC).", "Together these used 14 vCPU-minutes."]}}